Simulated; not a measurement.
{"series": "Atoms on a site of Se, beside another of the same in the same plane of atoms, in monolayer PtSe₂", "what_changes": "what is put in", "about": "These values are gathered from the members' own records, and the series may have further members that aren't given here. A pair of members is compared in the methods that have both. The methods disagree on it if two put it in opposite orders, each by more than any stated margin, and it's otherwise too close to tell if one is within that margin. Signs are counted likewise. A percentage is null where the mean size is within the margin. Agreement between methods doesn't show that they're right.", "quantities": [{"quantity": "the neutral defect's formation energy, with every element from its own phase, in eV", "methods_and_checks": ["Plane-wave DFT, of single defects or pairs in free-standing monolayers, in cells of 72 to 252 sites at Γ, with no spin–orbit coupling. Each charge's lowest shape and spin was searched for, and charged cells are corrected to a lone defect. HSE06, r²SCAN+rVV10 and rev-vdW-DF2 are relaxed on their own lattices. The screened hybrid, whose exact exchange follows the sheet's screening, is a single point on HSE06's structure. X_Y is X on a site of Y, v a vacancy, ad an adatom and i an interstitial. The levels missed their lab check, by about 15% of the gap against 12 that were measured on substrates, and ordered those no better than chance. HSE06's type of doping was right in 24 of 26 cases. No formation energy was checked against a measurement."], "members": [{"member": "C_Se–C_Se", "note": "The defect overlaps its images, so this value depends on the cell's size. In r²SCAN+rVV10 it moves by +0.24 eV from Γ to the zone's boundary.", "HSE06": 8.28, "r²SCAN+rVV10": 7.75, "rev-vdW-DF2": 7.24}, {"member": "N_Se–N_Se", "note": "The defect overlaps its images, so this value depends on the cell's size. In r²SCAN+rVV10 it moves by +0.17 eV from Γ to the zone's boundary.", "HSE06": 7.35, "r²SCAN+rVV10": 6.44, "rev-vdW-DF2": 6.27}, {"member": "O_Se–O_Se", "note": "The defect overlaps its images, so this value depends on the cell's size. In r²SCAN+rVV10 it moves by +0.13 eV from Γ to the zone's boundary.", "HSE06": 1.66, "r²SCAN+rVV10": 0.73, "rev-vdW-DF2": 0.45}, {"member": "Cl_Se–Cl_Se", "HSE06": 1.01, "r²SCAN+rVV10": 0.47, "rev-vdW-DF2": 0.39}, {"member": "Te_Se–Te_Se", "HSE06": 0.29, "r²SCAN+rVV10": 0.37, "rev-vdW-DF2": 0.32}], "agreement": {"margin": 0.1, "all methods": {"on_each_member's_sign": {"agree": 5, "disagree": 0}, "on_each_pair's_order": {"agree": 8, "disagree": 0, "too_close_to_tell": 2}}, "r²SCAN+rVV10 against HSE06": {"on_each_member's_sign": {"agree": 5, "disagree": 0}, "on_each_pair's_order": {"agree": 9, "disagree": 0, "too_close_to_tell": 1}, "mean_difference": -0.566, "mean_absolute_difference_as_percent_of_the_mean_size": 16.1, "mean_absolute_difference_in_changes_between_members_as_percent_of_their_mean_size": 10.8}, "rev-vdW-DF2 against HSE06": {"on_each_member's_sign": {"agree": 5, "disagree": 0}, "on_each_pair's_order": {"agree": 8, "disagree": 0, "too_close_to_tell": 2}, "mean_difference": -0.784, "mean_absolute_difference_as_percent_of_the_mean_size": 21.4, "mean_absolute_difference_in_changes_between_members_as_percent_of_their_mean_size": 13.2}}}, {"quantity": "the (+1/0) level, in eV above the middle of each method's own gap", "methods_and_checks": ["Plane-wave DFT, of single defects or pairs in free-standing monolayers, in cells of 72 to 252 sites at Γ, with no spin–orbit coupling. Each charge's lowest shape and spin was searched for, and charged cells are corrected to a lone defect. HSE06, r²SCAN+rVV10 and rev-vdW-DF2 are relaxed on their own lattices. The screened hybrid, whose exact exchange follows the sheet's screening, is a single point on HSE06's structure. X_Y is X on a site of Y, v a vacancy, ad an adatom and i an interstitial. The levels missed their lab check, by about 15% of the gap against 12 that were measured on substrates, and ordered those no better than chance. HSE06's type of doping was right in 24 of 26 cases. No formation energy was checked against a measurement."], "members": [{"member": "C_Se–C_Se", "note": "HSE06's gap is 1.98 eV.", "HSE06": -1.09, "screened hybrid": -1.0, "r²SCAN+rVV10": -0.96, "rev-vdW-DF2": -0.85}, {"member": "N_Se–N_Se", "note": "HSE06's gap is 1.98 eV. At the charge +1 the carrier is lower when spread over the cell in HSE06, where a higher state that holds it is counted.", "HSE06": -1.35, "screened hybrid": -1.21, "r²SCAN+rVV10": -1.11, "rev-vdW-DF2": -0.8}, {"member": "O_Se–O_Se", "note": "No such level was found in or near the gap."}, {"member": "Cl_Se–Cl_Se", "note": "HSE06's gap is 1.98 eV.", "HSE06": -0.14, "screened hybrid": -0.04, "r²SCAN+rVV10": -0.06, "rev-vdW-DF2": -0.17}, {"member": "Te_Se–Te_Se", "note": "HSE06's gap is 1.98 eV.", "HSE06": -1.13, "screened hybrid": -1.05, "r²SCAN+rVV10": -0.99, "rev-vdW-DF2": -0.88}], "agreement": {"margin": 0.1, "all methods": {"on_each_member's_sign": {"agree": 3, "disagree": 0, "too_close_to_tell": 1}, "on_each_pair's_order": {"agree": 3, "disagree": 0, "too_close_to_tell": 3}}, "screened hybrid against HSE06": {"on_each_member's_sign": {"agree": 3, "disagree": 0, "too_close_to_tell": 1}, "on_each_pair's_order": {"agree": 5, "disagree": 0, "too_close_to_tell": 1}, "mean_difference": 0.103, "mean_absolute_difference_as_percent_of_the_mean_size": 11.1, "mean_absolute_difference_in_changes_between_members_as_percent_of_their_mean_size": 5.2}, "r²SCAN+rVV10 against HSE06": {"on_each_member's_sign": {"agree": 3, "disagree": 0, "too_close_to_tell": 1}, "on_each_pair's_order": {"agree": 5, "disagree": 0, "too_close_to_tell": 1}, "mean_difference": 0.148, "mean_absolute_difference_as_percent_of_the_mean_size": 15.9, "mean_absolute_difference_in_changes_between_members_as_percent_of_their_mean_size": 13.4}, "rev-vdW-DF2 against HSE06": {"on_each_member's_sign": {"agree": 4, "disagree": 0}, "on_each_pair's_order": {"agree": 3, "disagree": 0, "too_close_to_tell": 3}, "mean_difference": 0.253, "mean_absolute_difference_as_percent_of_the_mean_size": 28.8, "mean_absolute_difference_in_changes_between_members_as_percent_of_their_mean_size": 47.7}}}, {"quantity": "the (0/-1) level, in eV above the middle of each method's own gap", "methods_and_checks": ["Plane-wave DFT, of single defects or pairs in free-standing monolayers, in cells of 72 to 252 sites at Γ, with no spin–orbit coupling. Each charge's lowest shape and spin was searched for, and charged cells are corrected to a lone defect. HSE06, r²SCAN+rVV10 and rev-vdW-DF2 are relaxed on their own lattices. The screened hybrid, whose exact exchange follows the sheet's screening, is a single point on HSE06's structure. X_Y is X on a site of Y, v a vacancy, ad an adatom and i an interstitial. The levels missed their lab check, by about 15% of the gap against 12 that were measured on substrates, and ordered those no better than chance. HSE06's type of doping was right in 24 of 26 cases. No formation energy was checked against a measurement."], "members": [{"member": "C_Se–C_Se", "note": "HSE06's gap is 1.98 eV.", "HSE06": 0.84, "screened hybrid": 0.85, "r²SCAN+rVV10": 0.85, "rev-vdW-DF2": 0.83}, {"member": "N_Se–N_Se", "note": "HSE06's gap is 1.98 eV.", "HSE06": 0.85, "screened hybrid": 0.85, "r²SCAN+rVV10": 0.78, "rev-vdW-DF2": 0.63}, {"member": "O_Se–O_Se", "note": "HSE06's gap is 1.98 eV.", "HSE06": 1.02, "screened hybrid": 1.05, "r²SCAN+rVV10": 1.03}, {"member": "Cl_Se–Cl_Se", "note": "HSE06's gap is 1.98 eV.", "HSE06": 0.93, "screened hybrid": 0.91, "r²SCAN+rVV10": 0.9, "rev-vdW-DF2": 0.92}, {"member": "Te_Se–Te_Se", "note": "HSE06's gap is 1.98 eV.", "HSE06": 1.24, "screened hybrid": 1.22, "r²SCAN+rVV10": 1.11}], "agreement": {"margin": 0.1, "all methods": {"on_each_member's_sign": {"agree": 5, "disagree": 0}, "on_each_pair's_order": {"agree": 5, "disagree": 0, "too_close_to_tell": 5}}, "screened hybrid against HSE06": {"on_each_member's_sign": {"agree": 5, "disagree": 0}, "on_each_pair's_order": {"agree": 6, "disagree": 0, "too_close_to_tell": 4}, "mean_difference": 0.0, "mean_absolute_difference_as_percent_of_the_mean_size": 1.6, "mean_absolute_difference_in_changes_between_members_as_percent_of_their_mean_size": 13.4}, "r²SCAN+rVV10 against HSE06": {"on_each_member's_sign": {"agree": 5, "disagree": 0}, "on_each_pair's_order": {"agree": 5, "disagree": 0, "too_close_to_tell": 5}, "mean_difference": -0.042, "mean_absolute_difference_as_percent_of_the_mean_size": 5.1, "mean_absolute_difference_in_changes_between_members_as_percent_of_their_mean_size": 37.1}, "rev-vdW-DF2 against HSE06": {"on_each_member's_sign": {"agree": 3, "disagree": 0}, "on_each_pair's_order": {"agree": 0, "disagree": 0, "too_close_to_tell": 3}, "mean_difference": -0.08, "mean_absolute_difference_as_percent_of_the_mean_size": 9.2, "mean_absolute_difference_in_changes_between_members_as_percent_of_their_mean_size": null}}}]}